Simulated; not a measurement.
{"formula": "Na6VI8", "space_group": "Fm-3m", "property": "electric field gradients and quadrupole couplings", "method": {"name": "r²SCAN+U+rVV10 (U = 1 eV on V)", "program": "dft", "known_error": "In our tests on 74 crystals, none a known magnet or with a U, 83 quadrupole couplings lay typically 10% from the measured ones, but small ones can be far off, and in four salts with nearly degenerate d orbitals Fe's Mössbauer splittings were mostly 1.6 to 3 times too large."}, "notes": ["The gradients are for atoms at rest. Vzz is the tensor's principal value of largest size. A coupling is the size of eQVzz/h, for the isotope's tabulated quadrupole moment Q (Stone, IAEA, INDC(NDS)-0833, 2021). A site's number counts its element's sites in the structure's order.", "Spin–orbit coupling is left out, which can move the gradients at and beside I. In our tests it moved some heavy elements' by next to nothing, and Bi's in Bi₂Se₃ by over half.", "The gradients are those of the magnetic state, whose order, uneven filling of the orbitals or slight distortion can give a site a gradient or an asymmetry that the structure's symmetry forbids. Where it makes a site's atoms differ, the largest is given. An NQR line leaves out the hyperfine field of that order, which would split it.", "The remaining notes are on the crystal's structure and ground state.", "In our tests on five chlorides and bromides, the gap in r²SCAN with a U was up to 1.5 eV too narrow.", "r²SCAN+U+rVV10 can choose the wrong magnetic order, or give one to a crystal that really has none."], "caution": "The crystal's structure or ground state is in some doubt; see the notes after the results.", "values": {"sites": {"Na": {"Vzz_1e21_V_per_m2": 0.142, "asymmetry": 0.58, "isotope": "23Na", "quadrupole_coupling_size_MHz": 0.357, "highest_NQR_line_MHz": 0.188}, "V": {"Vzz_1e21_V_per_m2": 0.0}, "I1": {"Vzz_1e21_V_per_m2": 0.0}, "I2": {"Vzz_1e21_V_per_m2": 12.0, "asymmetry": 0.0, "Vzz_axis": "along ⟨100⟩ (towards a neighbouring V)", "isotope": "127I", "quadrupole_coupling_size_MHz": 200, "highest_NQR_line_MHz": 60.1}}}, "structure": {"cell": {"a": 12.659}, "sites": [["Na", "24d", 0, 0.25, 0.25], ["V", "4a", 0, 0, 0], ["I", "8c", 0.25, 0.25, 0.25], ["I", "24e", 0.2308, 0, 0]], "relaxed_in": "r²SCAN+U+rVV10 (U = 1 eV on V)", "starting_structure": "a calculated one, made by putting other elements into a structure from the Materials Project or the Crystallography Open Database and relaxing it with the learned potential PET-OMat"}, "ground_state": {"method": "r²SCAN+U+rVV10", "program": "dft", "energy_above_hull_meV_per_atom": 15, "magnetic_order": "antiferromagnetic", "kind_of_order_is_decided_in_this_method": false}, "notes_on_the_results": {"notes": ["By Löwdin's projections, I2's p orbital along the axis of Vzz holds 1.81 electrons, and the two across it 1.90 each on average. These counts move charge from anions to cations, so they compare only between sites with like neighbours, and to about 0.03 electron. In our tests an imbalance of under 0.2 electron followed the gradient poorly.", "The remaining notes are on the crystal's structure and ground state.", "The magnetic order is undecided, since the lowest states are too close to rank with confidence. The spins lie 9.0 Å or more apart and hardly couple, so they would be paramagnetic at all but the lowest temperatures.", "The gap depends on the order: in r²SCAN+U+rVV10 and on the same k-points, another state, with a net moment of 3.0 μB per formula unit, has a gap that is 0.08 eV narrower."]}, "run_times": {"this_property": ["r²SCAN+U+rVV10 single point with electric field gradients (30 atoms, 54 k-points, spin-polarised): 2.2 min on 16 vCPUs (Intel Xeon).", "r²SCAN+U+rVV10 single point (30 atoms, 54 k-points, spin-polarised): 91 s on 16 vCPUs (Intel Xeon).", "Together these used 60 vCPU-minutes."]}}